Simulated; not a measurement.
{"formula": "Cs2NaScBr6", "space_group": "Fm-3m", "property": "orbital make-up of the electronic states", "method": {"name": "r²SCAN+rVV10, with Löwdin's projections of the states", "program": "our DFT code", "known_error": "In our tests on 61 crystals, our DFT code and VASP agreed within 0.05 eV on a centre and 1 point on a share nine times in ten, but another choice of orbitals often changes a share by 10 to 60% of itself, and typically moves a centre by 0.1 eV, or by 0.3 for an early metal's d and 0.7 for a metal's p."}, "notes": ["Our DFT code projects the states on free atoms' orbitals, made orthogonal by Löwdin's method, and our own script averages over energy, so counts and shares are approximate.", "A shell's centre is the mean energy of the middle 80% of its filled states, over all its element's atoms, and its marks are the means around their 10% and 90% points. Its count includes its share of the bonds, so a formally empty shell has one too.", "Energies are from the valence-band top, and states are counted down to −17 eV. A shell may have gaps between its marks, so its centre is a mean and needn't be a level. Weight in a distant band can pull a mark far out, and the centre too.", "The shares of the highest filled and the lowest empty state are means over any states that are degenerate with them. Those within 0.3 eV can differ, since a flatter band nearby can outweigh that state.", "The rest of the states lies in shells that aren't named, such as most elements' outer s, or in no orbital, as between the atoms. Most metals' empty p shells aren't projected on, so their neighbours' counts and shares take in part of that weight.", "The empty d shell of Cs isn't projected on, so the other atoms' shares take in part of that weight.", "The d shell of Sc is wide enough to take in part of the neighbours' states, so its weight in the filled states can be too high.", "These states are calculated without spin–orbit coupling, which would split Br 4p and Cs 5p.", "The remaining notes are on the crystal's structure and ground state.", "The gap of a halide in r²SCAN+rVV10 is typically 25 to 35% too narrow, by our tests."], "values": {"filled_shells": {"Cs 5p": {"electrons_per_atom": 6.0, "centre_eV": -6.53, "lower_mark_eV": -6.6, "upper_mark_eV": -6.5}, "Sc 3d": {"electrons_per_atom": 1.6, "centre_eV": null, "lower_mark_eV": null, "upper_mark_eV": -1.4}, "Br 4p": {"electrons_per_atom": 5.6, "centre_eV": -1.27, "lower_mark_eV": -2.4, "upper_mark_eV": -0.3}}, "shares_within_0.3_eV_of_the_valence_band_top_percent": {"Br 4p": 99, "the rest": 1}, "shares_within_0.3_eV_of_the_conduction_band_bottom_percent": {"Sc 3d": 87, "Br 4p": 9, "the rest": 4}, "shares_of_the_highest_filled_state_percent": {"Br 4p": 100}, "shares_of_the_lowest_empty_state_percent": {"Sc 3d": 88, "Br 4p": 5, "the rest": 7}}, "structure": {"cell": {"a": 10.977}, "sites": [["Cs", "8c", 0.25, 0.25, 0.25], ["Na", "4a", 0, 0, 0], ["Sc", "4b", 0.5, 0.5, 0.5], ["Br", "24e", 0.2597, 0, 0]], "relaxed_in": "r²SCAN+rVV10", "starting_structure": "a calculated one from the Materials Project"}, "ground_state": {"method": "r²SCAN+rVV10", "program": "our DFT code", "energy_above_hull_meV_per_atom": 0, "magnetic_order": "none"}, "notes_on_the_results": {"notes": ["Part of Sc 3d lies far down, among the s bands, which pull its lower mark down to −8.9 eV, and can pull its centre too, which comes out at −2.09 eV, so neither is given as a value.", "The highest energy at which Cs 5p holds most of the states is −6.45 eV, and the next band begins 2.95 eV above that."]}, "run_times": {"this_property": ["Our DFT code, r²SCAN+rVV10 single point with density of states (10 atoms, 4×4×4 k-mesh, 9×9×9 k-mesh for the density of states): 12 s on 16 vCPUs (Intel Xeon)."]}}